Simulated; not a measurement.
{"formula": "LiTbSe2", "space_group": "R-3m", "property": "point defect", "of": {"defect": "As on Se's site"}, "method": {"name": "HSE06 supercell at one k-point, with the atoms held where r²SCAN left them after a search in PBEsol, and corrected for its size", "program": "VASP 6.6.1, with our DFT code for the band gap and the permittivities, and pydefect 0.10.1 for the correction", "known_error": "Only two deep acceptors' levels were checked, which were 0.06 and 0.13 eV deeper than measured; it binds localised holes less deeply than our study in r²SCAN, by up to 2 eV in the widest gaps."}, "notes": ["Charges from +3 to −1 were calculated, in a supercell of 48 atoms whose images lie 10.7 Å apart. There, at one mean-value k-point, away from Γ, VASP relaxed 17 defect structures with PBEsol, and then, with r²SCAN, the best at each charge that the defect held. A relaxation stops, often at its first step in the second functional, once it is predicted to gain under 4 meV more in the first or 8 meV in the second, and that gain is counted. One that runs out of steps may have up to 50 meV left. The size correction (after Kumagai and Oba) uses a static permittivity of 17 to 21 by axis.", "Only the nearest neighbours are listed, so longer bonds may be left out.", "The remaining notes are on the crystal's structure and ground state.", "Tb is calculated as trivalent, with its 4f electrons held in the core, so their moment and levels are left out. Its PAW file is pslibrary's, regenerated with an added f projector that was set by agreement with VASP.", "The gap in r²SCAN is typically 20 to 30% too narrow, by our tests."], "caution": "Some of these results are doubtful; see the notes after them.", "values": {"host_band_gap_eV": 2.31, "stable_charges": [3, 0, -1], "further_charges_may_be_stable": true, "transition_levels": [{"charges": "+3/0", "above_valence_band_eV": 0.36, "below_conduction_band_eV": 1.94}, {"charges": "0/-1", "above_valence_band_eV": 0.68, "below_conduction_band_eV": 1.62}]}, "structure": {"cell": {"a": 4.074, "c": 19.484}, "sites": [["Li", "3a", 0, 0, 0], ["Tb", "3b", 0, 0, 0.5], ["Se", "6c", 0, 0, 0.2507]], "relaxed_in": "r²SCAN", "starting_structure": "a calculated one from the Materials Project"}, "ground_state": {"method": "r²SCAN", "program": "our DFT code", "energy_above_hull_meV_per_atom": 0, "magnetic_order_without_4f_moments": "none"}, "notes_on_the_results": {"notes": ["VASP then ran HSE06 on six of the defect's structures and on the perfect cell, with the atoms held. Those are the states that were stable in r²SCAN or might become so, and the hybrid hasn't tested any other charge. The valence-band top is the perfect cell's highest level, moved by r²SCAN's step from its k-point to the true top, and the gap of 2.3 eV is HSE06's by our DFT code. The 4f electrons of Tb are held in the core, so any band edge, level or trapping that they would bring is left out.", "As the Fermi level rises through the gap, the defect's charge goes from +3 to 0, then −1. (+3/0) lies 0.36 eV above the valence-band top and 1.94 eV below the conduction-band bottom. It takes more than one electron at once (negative U), and there the charge +2 lies 0.41 eV higher and +1 lies 0.07 eV higher. (0/−1) lies 0.68 eV above the valence-band top and 1.62 eV below the conduction-band bottom.", "Counting from the valence-band top, the study from r²SCAN's energies, in the same gap, has (+3/+1) at 0.21 eV; (+1/0) unsettled at 0.23 eV; (0/−1) at 0.84 eV. That study's energy at a charge of 0 isn't plain r²SCAN's, whose self-interaction tends to spread a carrier. The trapped hole's energy is taken from its orbital, as calculated in the same structure without that carrier.", "At a charge of −1, it has 3 Li at 2.68 Å and 3 Tb at 2.79 Å, where Se had 3 Li at 2.85 Å and 3 Tb at 2.87 Å. At a charge of 0, with one unpaired electron and 50% of the atoms' spin on one As, it has 3 Li at 2.81 to 2.86 Å and 3 Tb at 2.88 Å, where Se had 3 Li at 2.85 Å and 3 Tb at 2.87 Å. At a charge of +3, it has 1 Li at 2.45 Å and 2 Se at 2.46 Å, where Se had 3 Li at 2.85 Å and 3 Tb at 2.87 Å (of which 2 Li are now 3.11 to 3.15 Å away and 3 Tb are now 4.15 to 4.87 Å away), and lies 1.9 Å off the site, and one Li atom has moved 1.0 Å away from the defect's site.", "With self-interaction taken out, the study in r²SCAN traps a hole 0.84 eV from the valence-band top, at a charge of 0. Methods can differ by half an eV or more on such a carrier, even on one structure.", "The remaining notes are on the crystal's structure and ground state.", "Learned potentials relaxed some other structures of this formula and put them higher, and DFT didn't calculate them, so one may still be lower."]}, "run_times": {"this_property": ["Our DFT code, r²SCAN single point (4 atoms, 108 k-points): 7 s on 4 vCPUs (AMD EPYC).", "Our DFT code, HSE06 single point with band energies (4 atoms, 108 k-points, bands at 1 k-point): 25 s on 16 vCPUs (AMD EPYC).", "Our DFT code, r²SCAN single point with band energies (4 atoms, 196 k-points, bands at 4 k-points): 8 s on 4 vCPUs (AMD EPYC).", "Our DFT code, r²SCAN DFPT Γ-point phonons, permittivity and Born charges with their ground state (4 atoms, 108 k-points, 864-point k-mesh for the field's response in a reduced basis, 1,176-point k-mesh for the sum of the electric susceptibility): 3.1 min on 4 vCPUs (Intel Xeon 6975P-C).", "Our DFT code, r²SCAN DFPT Γ-point phonons with their ground state (4 atoms, 392 k-points): 1.7 min on 4 vCPUs (Intel Xeon 6975P-C).", "pydefect, finite-size charge corrections, 30 runs: 2 to 4 s each on 4 vCPUs, summing to 80 s.", "Its runs, timed or not, include those on the perfect crystal, and the semilocal search for the defect's structures."]}}